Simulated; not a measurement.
{"formula": "CaNi2O4", "space_group": "C2/m", "property": "a calculation that gave no result", "of": {"calculation": "magnetocrystalline anisotropy", "settings": {"functional": "r2SCAN", "self-consistent": false}}, "method": {"name": "magnetocrystalline anisotropy, for the crystal as relaxed in r²SCAN+U (U = 2.4 eV on Ni)", "program": "dft"}, "notes": ["The remaining notes are on the crystal's structure and ground state.", "In our tests on oxides, the gap in r²SCAN with a U missed measured ones by 0.5 eV on average, and was about as often too wide as too narrow.", "r²SCAN+U can choose the wrong magnetic order, or give one to a crystal that really has none."], "caution": "The crystal's structure or ground state is in some doubt; see the notes after the results.", "structure": {"cell": {"a": 10.256, "b": 6.291, "c": 6.159, "beta": 127.67}, "sites": [["Ca", "4i", 0.3934, 0, 0.6548], ["Ni", "2a", 0, 0, 0], ["Ni", "2c", 0, 0, 0.5], ["Ni", "4e", 0.25, 0.25, 0], ["O", "4i", 0.2259, 0, 0.2151], ["O", "4i", 0.2762, 0, 0.8536], ["O", "8j", 0.0206, 0.1958, 0.7504]], "relaxed_in": "r²SCAN+U (U = 2.4 eV on Ni)", "starting_structure": "a calculated one from the Materials Project"}, "ground_state": {"method": "r²SCAN+U", "program": "dft", "energy_above_hull_meV_per_atom": 98, "magnetic_order": "ferromagnetic"}, "notes_on_the_results": {"notes": ["The anisotropy is not settled, since second variation couldn't be solved, and self-consistent runs alone aren't made for an order of so low a symmetry. The finest k-mesh has 105 points, with a smearing of 0.05 eV.", "The remaining notes are on the crystal's structure and ground state.", "Another structure of this formula, one from the Materials Project in space group Pnma, lies 88 meV per atom below the crystal."]}, "run_times": {"this_calculation": ["r²SCAN single point with force-theorem magnetic anisotropy, stopped by an error (14 atoms, 105 k-points, spin-polarised): 21 s on 16 vCPUs (AMD EPYC).", "r²SCAN single point (14 atoms, 105 k-points, spin-polarised): 1.7 min on 4 vCPUs (Intel Xeon).", "pymatgen, Ewald sums of magnetic dipoles: 1 s on 4 vCPUs (AMD EPYC).", "Together these used 12 vCPU-minutes."]}}